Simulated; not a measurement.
{"formula": "HoH2", "space_group": "Fm-3m", "property": "optical response and colour of a metal", "method": {"name": "r²SCAN", "program": "our DFT code", "known_error": "In our tests on 21 metals, its reflectance near 633 nm missed the measured one by 4 percentage points in the median, but by 19 to 28 in copper, TiN and AuAl₂, and in an earlier test by 38 in VN."}, "notes": ["The spectrum is that of independent particles, without local fields or spin–orbit coupling. The free electrons' damping isn't calculated, but taken as 0.1 eV. The transitions between bands are smeared by 0.1 eV, and their lifetimes, which would smooth peaks and dips, are left out.", "A reflectance is a flat surface's at normal incidence, and the colour is that of its mirror reflection in daylight. They and ε are means over polarisations. The film is free-standing and has that mean ε, and the sunlight is AM1.5G. The sphere is far smaller than the wavelength, and a value for a range is a mean over photon energy. The dip is the lowest clear local minimum from 390 to 750 nm, and its place is only rough.", "The 4f electrons of Ho are held in the core, so every transition from or to them is missing.", "The lowest plasmon is taken as the first energy at which ε₁ rises through zero with an ε₂ under 2, or under 5 if that zero is sharp. The strongest peak of energy loss can lie far higher.", "The remaining notes are on the crystal's structure and ground state.", "Ho is calculated as trivalent, with its 4f electrons held in the core, so their moment and levels are left out. Its PAW file is pslibrary's, regenerated with an added f projector that was set by agreement with VASP."], "structure": {"cell": {"a": 5.139}, "sites": [["Ho", "4a", 0, 0, 0], ["H", "8c", 0.25, 0.25, 0.25]], "relaxed_in": "r²SCAN", "starting_structure": "a measured one from the Crystallography Open Database"}, "values": {"unscreened_plasma_energy_of_free_electrons_eV": 4.93, "lowest_plasmon_eV": 1.75, "interband_onset_eV": 2.21, "width_of_clear_window_above_plasmon_eV": 0.46, "reflectance_percent": {"450 nm": 28, "550 nm": 19, "633 nm": 5, "650 nm": 2}, "permittivity_at_633_nm": {"ε1": 2.3, "ε2": 0.33}, "dip_in_reflectance": {"wavelength_nm": 670, "reflectance_percent": 1}, "interband_ε2": {"0.5 eV": 0.0, "0.75 eV": 0.0, "1 eV": 0.0, "1.25 eV": 0.0, "1.5 eV": 0.0, "2 eV": 0.02, "3 eV": 7.3, "5 eV": 4.6}, "colour_CIELAB": {"L*": 48, "a*": -14, "b*": -20, "C*": 24}, "sunlight_absorbed_by_an_opaque_piece_percent": 47, "daylight_through_a_10_nm_film_percent": 79, "absorption_of_a_small_sphere_in_water_um2_per_um3": {"400 to 700 nm": 8.0, "700 to 1350 nm": 33}, "mean_interband_ε2_from_800_to_2500_nm": 0.0}, "ground_state": {"method": "r²SCAN", "program": "our DFT code", "energy_above_hull_meV_per_atom": 0, "magnetic_order_without_4f_moments": "none"}, "notes_on_the_results": {"notes": ["With the transitions between bands, the lowest plasmon lies at 1.75 eV, where the mean ε₁ rises through zero and ε₂, with the free electrons' part, is 0.45.", "Up to 8 eV, the mean ε₂ of the transitions between bands has local peaks of 13 at 3.3 eV, 6.1 at 5.4 eV and 3.7 at 7.4 eV. It first reaches 1 at 2.21 eV. It stays under 1 from the plasmon up to 2.21 eV, which is a clear window of 0.46 eV.", "Between 0.5 and 5 eV, a small sphere of it in water absorbs with its most prominent peak at 1.49 eV, where its cross-section for each volume is 218 μm² per μm³ and ε is −3.6 + 0.73i. The sphere's plasmon needs ε₁ near −3.5 and a small ε₂."]}, "run_times": {"this_property": ["Our DFT code, r²SCAN single point with independent-particle optics (3 atoms, 12×12×12 k-mesh, 17 empty bands): 19 s on 4 vCPUs (AMD EPYC)."]}}